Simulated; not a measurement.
{"formula": "RbAuBr2Cl2", "space_group": "C2/c", "property": "band gap", "method": {"name": "HSE06, without phonons or spin–orbit coupling, but for the values that name the coupling", "program": "dft", "known_error": "In our one test on a compound with trivalent Cu, Ag or Au, the mixed-valent AgO, HSE06's gap was a few tenths of an eV narrower than the measured one, though it often overstates other metals' gaps between d levels."}, "notes": ["HSE06's band edges were sought on its k-mesh, at points where the ground state's bands lie at or near their edges, and where its own levels pointed to a narrower gap. So a place that symmetry doesn't fix is usually taken from those bands, and is only rough.", "The change that spin–orbit coupling makes to the gap is from HSE06 made self-consistent with it.", "Coordinates of k are in the reciprocal axes of the conventional cell."], "values": {"band_gap_eV": 2.43, "gap_type": "indirect", "valence_top_at": "near k = (0.33, 0.4, 0.33)", "conduction_bottom_at": "zone-boundary point k = (1, 0, 0)", "least_direct_gap_eV": 2.49, "least_direct_gap_at": "near k = (0.67, 0.4, −0.17)", "band_gap_with_spin_orbit_eV": 2.4, "least_direct_gap_with_spin_orbit_eV": 2.48}, "structure": {"cell": {"a": 12.636, "b": 5.881, "c": 9.867, "beta": 103}, "sites": [["Rb", "4e", 0, 0.22, 0.25], ["Au", "4c", 0.25, 0.25, 0], ["Br", "8f", 0.23, 0.0715, 0.6517], ["Cl", "8f", 0.0639, 0.2735, 0.9317]], "relaxed_in": "r²SCAN+rVV10", "starting_structure": "a calculated one, made by putting other elements into a structure from the Materials Project or the Crystallography Open Database and relaxing it with the learned potential PET-OMat"}, "ground_state": {"method": "r²SCAN+rVV10", "program": "dft", "energy_above_hull_meV_per_atom": 0, "band_gap_eV": 1.65, "band_gap_with_spin_orbit_eV": 1.6, "magnetic_order": "none"}, "notes_on_the_results": {"notes": ["In hindsight, the test on AgO probably shows no error of HSE06's."]}, "run_times": {"this_property": ["HSE06 single point with band energies, 2 runs (12 atoms): 22 s (15 k-points, bands at 3 k-points) and 33 s (30 k-points, bands at 5 k-points) on 16 vCPUs (Intel Xeon).", "HSE06+SOC single point with band energies (12 atoms, 15 k-points, bands at 3 k-points): 1.8 min on 16 vCPUs (Intel Xeon).", "Together these used 43 vCPU-minutes."]}}